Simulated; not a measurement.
{"formula": "(H3O)Cl", "space_group": "R3m", "property": "spin–orbit splittings at the band edges", "method": {"name": "r²SCAN with spin–orbit coupling", "program": "dft", "known_error": "In our tests on 11 semiconductors with no atom heavier than tellurium, r²SCAN's split-off energies were typically 5% under the measured ones (in Carrier and Wei, arXiv:cond-mat/0403409), while its gaps are usually too narrow, and its spin splittings have had only one test against measurement (Sakano et al., arXiv:1205.3005)."}, "notes": ["The bands, and so the gap, were made self-consistent with spin–orbit coupling, with no atom moved.", "The remaining notes are on the crystal's structure and ground state.", "In a crystal of molecules, the gap in r²SCAN+rVV10 was typically 35 to 45% narrower than by G₀W₀ in our tests."], "caution": "The crystal's structure or ground state is in some doubt; see the notes after the results.", "structure": {"cell": {"a": 4.829, "c": 8.049}, "sites": [["O", "3a", 0, 0, 0], ["H", "9b", 0.1146, 0.8854, 0.0412], ["Cl", "3a", 0, 0, 0.4518]], "relaxed_in": "r²SCAN+rVV10", "starting_structure": "a calculated one from the Materials Project"}, "values": {"r²SCAN_gap_without_the_coupling_eV": 6.0, "r²SCAN_gap_with_the_coupling_eV": 5.99, "valence_top_at": "Γ", "conduction_bottom_at": "Γ", "valence_spin_splitting_meV": 0, "valence_spin_splitting_coefficient_α_eV_Å": "under 0.05", "conduction_spin_splitting_meV": 0, "conduction_spin_splitting_coefficient_α_eV_Å": "under 0.05"}, "ground_state": {"method": "r²SCAN+rVV10", "program": "dft", "energy_above_hull_meV_per_atom": 0, "magnetic_order": "none"}, "notes_on_the_results": {"notes": ["Without the coupling, neither edge is a threefold level that lies clear of the other bands, so no split-off energy is given.", "Spins at the valence edge: the band's two branches lie within 1 meV of each other. Near Γ they have no splitting that is linear in k, or one with a coefficient under 0.05 eV Å. The fit gives about 0.027, which is too small to be resolved here.", "Spins at the conduction edge: the band's two branches lie within 1 meV of each other. Near Γ they have no splitting that is linear in k, or one with a coefficient under 0.05 eV Å. The fit gives about 0.006, which is too small to be resolved here.", "The remaining notes are on the crystal's structure and ground state.", "The crystal's relaxation moved far from the starting structure.", "An estimate puts this formula's other structure higher. It rests on a stored DFT result in the DFT code's r²SCAN, shifted by a fit to the scale of the DFT code's r²SCAN+rVV10. Only the shift depends on a structure that a learned potential relaxed."]}, "run_times": {"this_property": ["r²SCAN single point, 2 runs (5 atoms): 4 s (175 k-points) and 7 s (864 k-points) on 4 vCPUs (Intel Xeon).", "r²SCAN single point with band energies, 2 runs (5 atoms, 175 k-points): 4 s (bands at 3 k-points) and 7 s (bands at 137 k-points) on 4 vCPUs (Intel Xeon).", "r²SCAN+SOC single point with band energies (5 atoms, 175 k-points, with a search for the band edges over many further k-points): 16 s on 4 vCPUs (Intel Xeon).", "Together these used 2.5 vCPU-minutes."]}}